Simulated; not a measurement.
{"formula": "SrOsO3", "space_group": "Pnma", "property": "surface energy and work function", "of": {"face": "(1 0 0)", "termination": "2 O, with Sr at 1.06 Å beneath it as cut"}, "method": {"name": "r²SCAN on a slab", "program": "dft", "known_error": "In our r²SCAN tests on four faces of Fe and Ni, work functions were 0.25 to 1.0 eV too low, and Fe's mean surface energy matched measurement; other magnets' are untested."}, "notes": ["The surface stress is rough: in our test on one face of a metal, it went from 0.8 to 1.9 N/m with the mesh and the thickness.", "The moments are sizes, for each element's outermost atoms, however deep those lie. Each is within a sphere whose radius is about 0.4 of its atom's shortest bond, so a change in that bond at the face changes the value by that alone.", "The cut breaks 18.0 Sr–O (2.64 to 2.97 Å) and 9.0 Os–O (2.01 Å) bonds per nm², for the two new faces together.", "The slab is bare and stoichiometric. A learned potential (PET-OMat) chose its cut and starting positions, from which r²SCAN relaxed it. A reconstruction may have been missed, and no other thickness was tried.", "The values leave out spin–orbit coupling.", "The remaining notes are on the crystal's structure and ground state.", "A real form can lie above another if it is made at high pressure or temperature. DFT can also misrank two forms, as r²SCAN puts rutile above anatase, and hcp Co above bcc.", "Without a U, r²SCAN can turn an insulating oxide or halide with moments into a metal.", "The magnetic orders were compared without spin–orbit coupling, which is strong on Os, and can change which is lowest.", "r²SCAN can give a metal moments that are too large, or that the real one lacks, and can choose the wrong order."], "caution": "Some of these results are doubtful; see the notes after them.", "structure": {"cell": {"a": 5.563, "b": 7.905, "c": 5.608}, "sites": [["Sr", "4c", 0.0263, 0.25, 0.4964], ["Os", "4a", 0, 0, 0], ["O", "4c", 0.4957, 0.25, 0.5606], ["O", "8d", 0.2176, 0.5312, 0.7179]], "relaxed_in": "r²SCAN", "starting_structure": "a calculated one from the Materials Project", "slab": {"atoms": 40, "thickness_A": 11.1, "surface_cell": {"a": 5.61, "b": 7.91, "gamma": 90.0}}}, "values": {"surface_energy_J_per_m2": 1.25, "work_function_eV": 4.73, "tensile_surface_stress_averaged_over_directions_N_per_m": 2.5, "outer_atoms_move_out_from_slab_middle_A": {"O": 0.05}, "moment_within_spheres_of_topmost_atoms_μB": {"Os": 0.5}, "their_moment_within_spheres_in_the_crystal_μB": {"Os": 0.99}}, "ground_state": {"method": "r²SCAN", "program": "dft", "energy_above_hull_meV_per_atom": 70, "magnetic_order": "ferromagnetic"}, "notes_on_the_results": {"notes": ["Those differ slightly, which adds to the error of any difference between the runs, and can by itself fail a check.", "The slab was started in the crystal's magnetic order, and no other was tried, but the spins of some Os atoms near a face turned over.", "The remaining notes are on the crystal's structure and ground state.", "Another structure of this formula, one from Alexandria in space group C2/m, lies 68 meV per atom below the crystal.", "Spin–orbit coupling takes the ground state's density of states at the Fermi level from 0.22 to 0.30 per eV per atom.", "By the formula's charges, its Os has four 5d electrons, and in an octahedron spin–orbit coupling usually leaves such an ion with no moment (J = 0). So the real crystal may well have no moments on Os, and no order of them. In our tests K₂OsBr₆ and Ba₂YIrO₆ kept their moments even with the coupling, though both are really non-magnetic (Warzanowski et al., doi:10.1103/PhysRevB.108.125120, 2023; and Hammerath et al., arXiv:1707.06027, 2017)."]}, "run_times": {"this_property": ["The learned potential PET-OMat, first guess at the structure, which DFT may not use (20 atoms): 10 s on 4 vCPUs (AMD EPYC).", "The learned potential PET-OMat, screening and relaxations of candidate slabs, 3 runs (at most 96 atoms): from 75 s (1 face) to 6.7 min (12 faces) on 16 vCPUs, summing to 9.3 min.", "r²SCAN relaxation in a fixed cell, 3 runs (40 atoms, 35 k-points, spin-polarised, cell with vacuum): from 35 min (11 steps) to 40 min (19 steps) on 16 vCPUs, summing to 1.9 h.", "r²SCAN single point (40 atoms, 70 k-points, spin-polarised, cell with vacuum): 2.2 min on 16 vCPUs (AMD EPYC).", "r²SCAN single point (20 atoms, 840 k-points, spin-polarised): 4 s on one H100 GPU.", "r²SCAN single point, 2 runs (20 atoms, spin-polarised): 2.5 min (840 k-points) and 3.3 min (900 k-points) on 4 vCPUs (Intel Xeon).", "r²SCAN relaxation in a fixed cell, 2 runs (40 atoms, 49 k-points, spin-polarised, cell with vacuum): 2.5 min (8 steps) and 6.6 min (6 steps) on 16 vCPUs.", "r²SCAN single point, 3 runs (40 atoms, spin-polarised, cell with vacuum): from 3.4 min (70 k-points) to 5.1 min (100 k-points) on 16 vCPUs (Intel Xeon), summing to 12 min.", "Together these used 40 vCPU-hours and 4 s of an H100.", "These runs were for 4 cuts of its faces together."]}}